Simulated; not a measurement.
{"series": "Cl_ad in monolayer WSe₂", "what_changes": "the biaxial strain", "about": "These values are gathered from the members' own records, and the series may have further members that aren't given here. A pair of members is compared in the methods that have both. The methods disagree on it if two put it in opposite orders, each by more than any stated margin, and it's otherwise too close to tell if one is within that margin. Signs are counted likewise. A percentage is null where the mean size is within the margin. Agreement between methods doesn't show that they're right.", "quantities": [{"quantity": "the neutral defect's formation energy, with every element from its own phase, in eV", "methods_and_checks": ["Plane-wave DFT, of single defects or pairs in free-standing monolayers, in cells of 72 to 252 sites at Γ, with no spin–orbit coupling. Each charge's lowest shape and spin was searched for, and charged cells are corrected to a lone defect. HSE06, r²SCAN+rVV10 and rev-vdW-DF2 are relaxed on their own lattices. The screened hybrid, whose exact exchange follows the sheet's screening, is a single point on HSE06's structure. X_Y is X on a site of Y, v a vacancy, ad an adatom and i an interstitial. The levels missed their lab check, by about 15% of the gap against 12 that were measured on substrates, and ordered those no better than chance. HSE06's type of doping was right in 24 of 26 cases. No formation energy was checked against a measurement."], "members": [{"member": "-2%", "HSE06": 0.64, "r²SCAN+rVV10": 0.33, "rev-vdW-DF2": 0.22}, {"member": "0%", "HSE06": 0.62, "r²SCAN+rVV10": 0.33, "rev-vdW-DF2": 0.27}, {"member": "+2%", "HSE06": 0.61, "r²SCAN+rVV10": 0.31, "rev-vdW-DF2": 0.27}, {"member": "+4%", "HSE06": 0.59, "r²SCAN+rVV10": 0.3, "rev-vdW-DF2": 0.26}], "agreement": {"margin": 0.1, "all methods": {"on_each_member's_sign": {"agree": 4, "disagree": 0}, "on_each_pair's_order": {"agree": 0, "disagree": 0, "too_close_to_tell": 6}}, "r²SCAN+rVV10 against HSE06": {"on_each_member's_sign": {"agree": 4, "disagree": 0}, "on_each_pair's_order": {"agree": 0, "disagree": 0, "too_close_to_tell": 6}, "mean_difference": -0.297, "mean_absolute_difference_as_percent_of_the_mean_size": 48.4, "mean_absolute_difference_in_changes_between_members_as_percent_of_their_mean_size": null}, "rev-vdW-DF2 against HSE06": {"on_each_member's_sign": {"agree": 4, "disagree": 0}, "on_each_pair's_order": {"agree": 0, "disagree": 0, "too_close_to_tell": 6}, "mean_difference": -0.36, "mean_absolute_difference_as_percent_of_the_mean_size": 58.5, "mean_absolute_difference_in_changes_between_members_as_percent_of_their_mean_size": null}}}, {"quantity": "the (+1/0) level, in eV above the middle of each method's own gap", "methods_and_checks": ["Plane-wave DFT, of single defects or pairs in free-standing monolayers, in cells of 72 to 252 sites at Γ, with no spin–orbit coupling. Each charge's lowest shape and spin was searched for, and charged cells are corrected to a lone defect. HSE06, r²SCAN+rVV10 and rev-vdW-DF2 are relaxed on their own lattices. The screened hybrid, whose exact exchange follows the sheet's screening, is a single point on HSE06's structure. X_Y is X on a site of Y, v a vacancy, ad an adatom and i an interstitial. The levels missed their lab check, by about 15% of the gap against 12 that were measured on substrates, and ordered those no better than chance. HSE06's type of doping was right in 24 of 26 cases. No formation energy was checked against a measurement."], "members": [{"member": "-2%", "note": "HSE06's gap is 2.15 eV.", "HSE06": -1.3, "screened hybrid": -1.32, "r²SCAN+rVV10": -1.27, "rev-vdW-DF2": -1.29}, {"member": "0%", "note": "HSE06's gap is 2.08 eV.", "HSE06": -1.14, "screened hybrid": -1.17, "r²SCAN+rVV10": -1.11, "rev-vdW-DF2": -1.15}, {"member": "+2%", "note": "HSE06's gap is 1.79 eV.", "HSE06": -0.85, "screened hybrid": -0.88, "r²SCAN+rVV10": -0.84, "rev-vdW-DF2": -0.88}, {"member": "+4%", "note": "HSE06's gap is 1.49 eV.", "HSE06": -0.59, "screened hybrid": -0.64, "r²SCAN+rVV10": -0.64, "rev-vdW-DF2": -0.67}], "agreement": {"margin": 0.1, "all methods": {"on_each_member's_sign": {"agree": 4, "disagree": 0}, "on_each_pair's_order": {"agree": 6, "disagree": 0}}, "screened hybrid against HSE06": {"on_each_member's_sign": {"agree": 4, "disagree": 0}, "on_each_pair's_order": {"agree": 6, "disagree": 0}, "mean_difference": -0.0325, "mean_absolute_difference_as_percent_of_the_mean_size": 3.4, "mean_absolute_difference_in_changes_between_members_as_percent_of_their_mean_size": 3.7}, "r²SCAN+rVV10 against HSE06": {"on_each_member's_sign": {"agree": 4, "disagree": 0}, "on_each_pair's_order": {"agree": 6, "disagree": 0}, "mean_difference": 0.005, "mean_absolute_difference_as_percent_of_the_mean_size": 3.1, "mean_absolute_difference_in_changes_between_members_as_percent_of_their_mean_size": 10.7}, "rev-vdW-DF2 against HSE06": {"on_each_member's_sign": {"agree": 4, "disagree": 0}, "on_each_pair's_order": {"agree": 6, "disagree": 0}, "mean_difference": -0.0275, "mean_absolute_difference_as_percent_of_the_mean_size": 3.4, "mean_absolute_difference_in_changes_between_members_as_percent_of_their_mean_size": 12.0}}}, {"quantity": "the (0/-1) level, in eV above the middle of each method's own gap", "methods_and_checks": ["Plane-wave DFT, of single defects or pairs in free-standing monolayers, in cells of 72 to 252 sites at Γ, with no spin–orbit coupling. Each charge's lowest shape and spin was searched for, and charged cells are corrected to a lone defect. HSE06, r²SCAN+rVV10 and rev-vdW-DF2 are relaxed on their own lattices. The screened hybrid, whose exact exchange follows the sheet's screening, is a single point on HSE06's structure. X_Y is X on a site of Y, v a vacancy, ad an adatom and i an interstitial. The levels missed their lab check, by about 15% of the gap against 12 that were measured on substrates, and ordered those no better than chance. HSE06's type of doping was right in 24 of 26 cases. No formation energy was checked against a measurement."], "members": [{"member": "-2%", "note": "HSE06's gap is 2.15 eV.", "HSE06": -0.34, "screened hybrid": -0.33, "r²SCAN+rVV10": -0.33, "rev-vdW-DF2": -0.28}, {"member": "0%", "note": "HSE06's gap is 2.08 eV.", "HSE06": -0.24, "screened hybrid": -0.23, "r²SCAN+rVV10": -0.23, "rev-vdW-DF2": -0.29}, {"member": "+2%", "note": "HSE06's gap is 1.79 eV.", "HSE06": -0.02, "screened hybrid": -0.02, "r²SCAN+rVV10": -0.03, "rev-vdW-DF2": -0.11}, {"member": "+4%", "note": "HSE06's gap is 1.49 eV.", "HSE06": 0.15, "screened hybrid": 0.13, "r²SCAN+rVV10": 0.09, "rev-vdW-DF2": 0.03}], "agreement": {"margin": 0.1, "all methods": {"on_each_member's_sign": {"agree": 2, "disagree": 0, "too_close_to_tell": 2}, "on_each_pair's_order": {"agree": 5, "disagree": 0, "too_close_to_tell": 1}}, "screened hybrid against HSE06": {"on_each_member's_sign": {"agree": 3, "disagree": 0, "too_close_to_tell": 1}, "on_each_pair's_order": {"agree": 5, "disagree": 0, "too_close_to_tell": 1}, "mean_difference": 0.0, "mean_absolute_difference_as_percent_of_the_mean_size": 5.3, "mean_absolute_difference_in_changes_between_members_as_percent_of_their_mean_size": 5.9}, "r²SCAN+rVV10 against HSE06": {"on_each_member's_sign": {"agree": 2, "disagree": 0, "too_close_to_tell": 2}, "on_each_pair's_order": {"agree": 5, "disagree": 0, "too_close_to_tell": 1}, "mean_difference": -0.0125, "mean_absolute_difference_as_percent_of_the_mean_size": 12.0, "mean_absolute_difference_in_changes_between_members_as_percent_of_their_mean_size": 13.6}, "rev-vdW-DF2 against HSE06": {"on_each_member's_sign": {"agree": 2, "disagree": 0, "too_close_to_tell": 2}, "on_each_pair's_order": {"agree": 5, "disagree": 0, "too_close_to_tell": 1}, "mean_difference": -0.05, "mean_absolute_difference_as_percent_of_the_mean_size": 42.7, "mean_absolute_difference_in_changes_between_members_as_percent_of_their_mean_size": 34.3}}}]}